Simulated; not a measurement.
{"formula": "TlIn5S6", "space_group": "P2_1/m", "property": "barrier to an atom's migration", "of": {"atom": "S", "mechanism": "interstitial", "path": "the easiest"}, "method": {"name": "HSE06 in a supercell, on paths from nudged elastic bands in the learned potential PET-MAD", "program": "The DFT code, with UPET 0.3.1 and ASE 3.30 for the paths", "known_error": "In our tests on 21 barriers of charged defects in insulators, nearly all of them vacancies, HSE06 missed the measured one by 0.16 eV on average and was too low in 17, where r²SCAN missed by 0.13 eV; none of those defects was neutral."}, "notes": ["The barrier is the least energy, above the lowest form of one isolated interstitial, at which the hops that were found join into an endless path. The energy to make the interstitial, its binding to other defects, and zero-point motion are left out.", "The supercell has 72 atoms and repeats every 8.8 Å, with the crystal's lattice held. The supercell is neutral, but its interstitial may pass charge to the crystal's bands, and a real one may be charged. The lattice is r²SCAN+rVV10's, and HSE06's own could give another barrier. Nothing is added to HSE06 for the dispersion forces that the ground state's method has.", "The potential's own figures, the hops' lengths and the size corrections come from structures that the learned potential PET-MAD relaxed and DFT didn't. The potential was trained on r²SCAN.", "Each energy has its own size correction, for the strain between the defect and its periodic copies, which the potential finds in a cell of 288 atoms.", "HSE06 samples the supercell's whole zone with one special k-point.", "For such a defect a potential can be much farther from DFT than for a simple ion in a salt.", "The search follows a limited number of forms and hops, and can miss a lower path.", "Fixed settings of the search for hops, unless a run says otherwise: BFGS relaxes the defect's forms to 0.015 eV/Å or for 150 steps, whichever comes first. Each hop is first relaxed halfway along, in up to 5 of the roomiest ways past the atoms in between. Only hops that may bear on a barrier, and a few more, get a band, by one of those ways. Another way gets one only if its middle lies below that band's top, so a lower way can be missed. A band starts with 5 to 9 images between its ends, and has springs of 1 eV/Å² and the improved tangent. FIRE moves it to 0.3 eV/Å or for 25 steps, and then, with its top image climbing and looser limits for the others, to 0.04 eV/Å or for 80 steps. A band that passes a resting place is split there. A top image that hasn't settled is then moved on its own, by BFGS. A hop is given up if its ends relax to other places, if over 0.12 eV/Å is left on its top image, or if an atom jumps over 2.2 Å between images. In a larger cell BFGS relaxes each form and saddle to 0.01 eV/Å or for 110 steps, with a saddle kept from moving along its unstable mode, or along its band if none is found. It counts as lost there if its fastest atom's distance to one of its 4 nearest neighbours changes by over 0.3 Å. Any band still running 120 minutes into the search is stopped, and so is any relaxation at 180 minutes.", "Fixed settings of the denser bands in PET-MAD: up to 12 hops that still have no saddle, and may decide the easiest path or the barrier that was asked for, get such bands from two starts, and keep the lower. Those have 7 to 35 images between their ends, whatever number the run has set, and springs of 5 eV/Å². FIRE moves them whole for up to 250 steps, and only then do their top images climb, by BFGS. They are given up 220 minutes into the search, and in this potential the search's other two limits on time are 180 minutes longer than usual.", "Fixed settings of DFT's correction of a hop: it takes up to 10 quasi-Newton steps, which start from the potential's force constants and move no atom over 0.2 Å. They end once the next is predicted to change the energy by under 0.02 eV, or 0.06 after the last that is allowed, and that change is added. A saddle whose first forces reach 0.15 eV/Å (rms) is also tested by a step off it, if any step is left. HSE06 takes its own such steps after the semilocal functional's, from that one's geometry and force constants wherever it has settled the cell.", "The values leave out spin–orbit coupling.", "The remaining notes are on the crystal's structure and ground state.", "The gap in r²SCAN+rVV10 is typically 20 to 30% too narrow, by our tests."], "caution": "Some of these results are doubtful; see the notes after them.", "values": {"barrier_eV": 1.54, "path_crosses_the_crystal": "along b", "hops_calculated_in_DFT": [{"between": "two like interstitial sites", "length_Å": 2.7, "saddle_above_the_lowest_form_eV": 1.54}, {"between": "two like interstitial sites", "length_Å": 3.92, "direction": "along b", "saddle_above_the_lowest_form_eV": 1.64}], "neighbours_of_the_moving_atom": {"at_the_limiting_saddle": "4 In at 2.63 to 3.04 Å and 1 S at 2.15 Å", "nearest_other_atom_there": "S at 3.62 Å", "nearest_In_there_had_they_not_moved": "2.17 to 2.95 Å"}, "size_correction_in_the_barrier_eV": 0.04, "by_the_learned_potential_alone": {"barrier_eV": 1.45, "energies_along_the_limiting_hop_without_size_correction_eV": [0.0, 0.02, 0.07, 0.14, 0.24, 0.45, 0.86, 1.29, 1.41, 1.32, 0.95, 0.53, 0.3, 0.18, 0.1, 0.04, 0.01, 0.03, 0.08, 0.11, 0.15, 0.46, 1.22, 1.41, 1.31, 1.28, 1.25, 1.27, 1.34, 1.41, 1.17, 0.6, 0.23, 0.09, 0.06, 0.03, 0.01], "limiting_hop_bows_by_Å": 1.5}}, "structure": {"cell": {"a": 8.796, "b": 3.924, "c": 17.499, "beta": 95.25}, "sites": [["Tl", "2e", 0.1185, 0.25, 0.2168], ["In", "2e", 0.1982, 0.25, 0.007], ["In", "2e", 0.3892, 0.25, 0.888], ["In", "2e", 0.4665, 0.25, 0.3838], ["In", "2e", 0.7305, 0.25, 0.3126], ["In", "2e", 0.8438, 0.25, 0.5447], ["S", "2e", 0.1938, 0.25, 0.7671], ["S", "2e", 0.3373, 0.25, 0.5071], ["S", "2e", 0.4441, 0.25, 0.1333], ["S", "2e", 0.7028, 0.25, 0.6684], ["S", "2e", 0.9074, 0.25, 0.9244], ["S", "2e", 0.966, 0.25, 0.4119]], "relaxed_in": "r²SCAN+rVV10", "starting_structure": "a calculated one from the Materials Project"}, "ground_state": {"method": "r²SCAN+rVV10", "program": "dft", "energy_above_hull_meV_per_atom": 0, "magnetic_order": "none"}, "notes_on_the_results": {"notes": ["As the potential relaxes it, without DFT, the interstitial is at (0.61, 0.75, 0.01), with 2 In at 2.40 Å and 3 S at 3.22 to 3.76 Å.", "In the potential, and before any correction for the cell's size, the limiting hop has a resting place on the way, 1.40 eV below the saddle.", "For comparison, r²SCAN+rVV10 by the DFT code puts the limiting saddle 1.56 eV above the same form of the interstitial, with the same correction for the cell's size, where HSE06 has 1.54.", "The interstitial and the saddle were both started with a spin, and ended with none.", "On the interstitial as r²SCAN+rVV10 had relaxed it, HSE06 found forces of 0.11 eV/Å (rms), and took 1 step, which moved atoms by up to 0.07 Å. On the saddle as r²SCAN+rVV10 had relaxed it, HSE06 found forces of 0.13 eV/Å (rms), and took 1 step, which moved atoms by up to 0.12 Å.", "Of 4 candidate hops, the potential has a finished band for each. With no correction for the cell's size, it has the limiting hop's top at 1.41 eV. The lowest hops that this calculation left to the potential are one in which 2 atoms move together, by 5.82 and 3.70 Å, with its top at 2.12 eV by a path that bows 2.7 Å; one in which 2 atoms move together, by 4.32 and 3.68 Å, at 2.29 eV.", "In the supercell the potential has 1.41 eV for the saddle that limits its own easiest path, and on the same structures, with no atom moved, a second potential, PET-OMat, has 1.32 eV."]}, "run_times": {"this_property": ["HSE06 single point, 7 runs: from 20 s (24 atoms, 10 k-points) to 6.4 min (73 atoms, 1 k-point, spin-polarised) on 16 vCPUs, summing to 24 min.", "r²SCAN+rVV10 single point (24 atoms, 10 k-points): 10 s on 4 vCPUs (AMD EPYC).", "r²SCAN+rVV10 single point, 12 runs (73 atoms, 1 k-point, spin-polarised): 16 to 37 s each on 16 vCPUs, summing to 4.8 min.", "The learned potential PET-MAD, relaxations and nudged elastic bands for an interstitial's hops, then single points of the smaller cell in PET-OMat (73 atoms, at least 4 paths, minima and saddles relaxed again with 289 atoms): 3.1 h on 16 vCPUs (Intel Xeon).", "The learned potential PET-MAD, finite-difference Hessian to precondition DFT's steps, 3 runs (73 atoms): 83 to 97 s each on 4 vCPUs (AMD EPYC), summing to 4.5 min.", "Together these used 57 vCPU-hours."]}}